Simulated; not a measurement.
{"formula": "Mn2RhPd9", "space_group": "P4/mmm", "property": "electric field gradients and quadrupole couplings", "method": {"name": "r²SCAN", "program": "our DFT code", "known_error": "In our tests on 74 crystals, none a known magnet or with a U, 83 quadrupole couplings lay typically 10% from the measured ones, but small ones can be far off, and in four salts with nearly degenerate d orbitals Fe's Mössbauer splittings were mostly 1.6 to 3 times too large."}, "notes": ["The gradients are for atoms at rest. Vzz is the tensor's principal value of largest size. A coupling is the size of eQVzz/h, for the isotope's tabulated quadrupole moment Q (Stone, IAEA, INDC(NDS)-0833, 2021). A site's number counts its element's sites in the structure's order.", "At Pd1, Pd2, Pd3 and Pd4, a coarser mesh of k-points may change the gradient by up to a quarter, or by 0.04 × 10²¹ V/m² where it is small.", "The gradients are those of the magnetic state, whose order, uneven filling of the orbitals or slight distortion can give a site a gradient or an asymmetry that the structure's symmetry forbids. Where it makes a site's atoms differ, the largest is given. An NQR line leaves out the hyperfine field of that order, which would split it.", "The remaining notes are on the crystal's structure and ground state.", "r²SCAN can give a metal moments that are too large, or that the real one lacks, and can choose the wrong order."], "caution": "Some of these results are doubtful; see the notes after them.", "structure": {"cell": {"a": 3.889, "c": 11.761}, "sites": [["Mn", "2g", 0, 0, 0.3354], ["Rh", "1a", 0, 0, 0], ["Pd", "1c", 0.5, 0.5, 0], ["Pd", "2e", 0, 0.5, 0.5], ["Pd", "2h", 0.5, 0.5, 0.3329], ["Pd", "4i", 0, 0.5, 0.1662]], "relaxed_in": "r²SCAN", "starting_structure": "a calculated one from the Alexandria database"}, "values": {"sites": {"Mn": {"Vzz_1e21_V_per_m2": 0.07, "asymmetry": 0.0, "Vzz_axis": "along c", "isotope": "55Mn", "quadrupole_coupling_size_MHz": 0.527, "highest_NQR_line_MHz": 0.158}, "Rh": {"Vzz_1e21_V_per_m2": null}, "Pd1": {"Vzz_1e21_V_per_m2": -2.1, "asymmetry": 0.0, "isotope": "105Pd", "quadrupole_coupling_size_MHz": 33.5, "highest_NQR_line_MHz": 10.1}, "Pd2": {"Vzz_1e21_V_per_m2": -2.92, "asymmetry": 0.0, "isotope": "105Pd", "quadrupole_coupling_size_MHz": 46.6, "highest_NQR_line_MHz": 14.0}, "Pd3": {"Vzz_1e21_V_per_m2": -2.39, "asymmetry": 0.0, "isotope": "105Pd", "quadrupole_coupling_size_MHz": 38.1, "highest_NQR_line_MHz": 11.4}, "Pd4": {"Vzz_1e21_V_per_m2": -1.17, "asymmetry": 0.53, "isotope": "105Pd", "quadrupole_coupling_size_MHz": 18.7, "highest_NQR_line_MHz": 5.36}}}, "ground_state": {"method": "r²SCAN", "program": "our DFT code", "energy_above_hull_meV_per_atom": 38, "magnetic_order": "ferromagnetic"}, "notes_on_the_results": {"notes": ["In 10²¹ V/m², Vzz comes out as −0.22 (asymmetry 0.00) at Rh. That isn't given as a value, since it changes much with the k-points.", "At Mn, a coarser mesh of k-points changes the gradient by 30%.", "By Löwdin's projections, Mn's d orbitals hold 5.43 electrons, and dxy + dx²−y² − (dxz + dyz)/2 − dz² is 0.00, with z along the axis of Vzz. These counts move charge from anions to cations, so they compare only between sites with like neighbours, and to about 0.03 electron. A positive imbalance makes Vzz more positive, but uneven p orbitals, which aren't counted, often outweigh it.", "The gradient at Pd1, Pd2, Pd3 and Pd4 is what is left of large parts that cancel. In our repeats of gradients over 0.3 × 10²¹ V/m² that passed our other checks, our DFT code's and VASP's sizes differed by over a quarter at 3 of 36 sites of Pd and 12 of 55 of Pt.", "The remaining notes are on the crystal's structure and ground state.", "The ground state leaves out spin–orbit coupling, which is strong on Rh, and can change or remove the moments, and with them the order and any gap."]}, "run_times": {"this_property": ["Our DFT code, r²SCAN single point with electric field gradients, 2 runs (12 atoms, spin-polarised): 37 s (486 k-points) and 50 s (1,024 k-points) on 16 vCPUs (AMD EPYC).", "Our DFT code, r²SCAN single point (12 atoms, 486 k-points, spin-polarised): 40 s on 16 vCPUs (AMD EPYC).", "Together these used 34 vCPU-minutes."]}}